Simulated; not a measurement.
{"formula": "Ti2PdPtCu2In2", "space_group": "P-4m2", "property": "relaxed structure and formation energy", "method": {"name": "r²SCAN", "program": "dft", "known_error": "On alloys and other crystals with few anions or none in our tests, it missed measured formation enthalpies by 0.05 eV per atom and volumes by 1.5% on average. Its competing phases and elements may have used any of our builds. Put on one zero, their energies agreed within 0.13 meV per atom in nine of ten, but about one magnetic run in fifty ended in another state."}, "notes": ["A learned potential took the relaxation's first steps, and DFT finished it. No distortion of lower symmetry was looked for, except any that an order of spins or orbitals brings, so the crystal may be unstable against one.", "The values with spin–orbit coupling rest on a further run, with no atom moved. All the others leave it out.", "The hull is built from a list of measured and predicted phases of these elements, in the same method. Most of those were relaxed by a learned potential and then loosely by DFT, which in a few left the potential's cell as it was.", "In our tests the cohesive energies of 22 transition metals missed by 0.4 eV per atom on average, and a compound carries its elements' errors in proportion.", "The states at the Fermi level are averaged over about 0.1 eV.", "A label such as Cu1 counts that element's sites, in the structure's order.", "Our list of phases has no other structure of this formula, so none was compared."], "values": {"formation_energy_eV_per_atom": -0.467, "energy_above_hull_meV_per_atom": 33, "cohesive_energy_eV_per_atom": 4.43, "band_gap_eV": 0.0, "states_at_fermi_level_per_eV_per_atom": 0.47, "unenhanced_sommerfeld_coefficient_mJ_per_K2_per_mol_of_atoms": 1.12, "density_g_per_cm3": 9.93, "volume_Å3_per_atom": 15.77, "magnetic_order": "none", "formation_energy_with_spin_orbit_eV_per_atom": -0.464, "band_gap_with_spin_orbit_eV": 0.0, "states_at_fermi_level_with_spin_orbit_per_eV_per_atom": 0.48, "dimensions_of_bonding": 3, "is_polar": false, "nearest_neighbours_Å": {"Cu–In": 2.71, "Pd–In": 2.71, "Ti–Cu": 2.72, "Ti–Pt": 2.72}, "neighbours": {"Ti": "2 Pt at 2.72 Å, 4 Cu (2 at 2.72 and 2 at 2.76 Å), 2 Pd at 2.76 Å and 6 In (4 at 3.16 and 2 at 3.17 Å)", "Pd": "4 In at 2.71 Å, 4 Ti at 2.76 Å and 6 Cu (4 at 3.15 and 2 at 3.17 Å)", "Pt": "4 Ti at 2.72 Å, 4 In at 2.76 Å and 6 Cu (4 at 3.15 and 2 at 3.17 Å)", "Cu1": "4 In at 2.71 Å, 4 Ti at 2.76 Å, 4 Pd at 3.15 Å and 2 Pt at 3.17 Å", "Cu2": "4 Ti at 2.72 Å, 4 In at 2.76 Å, 4 Pt at 3.15 Å and 2 Pd at 3.17 Å", "In": "2 Pd at 2.71 Å, 4 Cu (2 at 2.71 and 2 at 2.76 Å), 2 Pt at 2.76 Å and 6 Ti (4 at 3.16 and 2 at 3.17 Å)"}, "lowest_mixture_of_other_formulas": [{"formula": "Pd2In3", "space_group": "P-3m1", "share_of_atoms": 0.312, "formation_energy_eV_per_atom": -0.556, "structure_is_from": "the Materials Project"}, {"formula": "TiCu4", "space_group": "Pnma", "share_of_atoms": 0.257, "formation_energy_eV_per_atom": -0.091, "structure_is_from": "the Materials Project"}, {"formula": "Ti2Pt2In", "space_group": "P4_2/mnm", "share_of_atoms": 0.202, "formation_energy_eV_per_atom": -0.87, "structure_is_by_analogy": true}, {"formula": "Ti5Pt3", "space_group": "P-4m2", "share_of_atoms": 0.118, "formation_energy_eV_per_atom": -0.866, "structure_is_by_analogy": true}, {"formula": "Ti2Cu2In", "space_group": "P4_2/mnm", "share_of_atoms": 0.11, "formation_energy_eV_per_atom": -0.223, "structure_is_by_analogy": true}], "energy_above_that_mixture_meV_per_atom": 33}, "structure": {"cell": {"a": 4.461, "c": 6.337}, "sites": [["Ti", "2g", 0, 0.5, 0.2555], ["Pd", "1a", 0, 0, 0], ["Pt", "1c", 0.5, 0.5, 0.5], ["Cu", "1b", 0.5, 0.5, 0], ["Cu", "1d", 0, 0, 0.5], ["In", "2g", 0, 0.5, 0.7559]], "relaxed_in": "r²SCAN", "before_relaxation": {"source": "a calculated one from the Open Quantum Materials Database", "space_group": "P-4m2", "cell": {"a": 4.494, "c": 6.367}, "sites": [["Ti", "2g", 0, 0.5, 0.2561], ["Pd", "1a", 0, 0, 0], ["Pt", "1c", 0.5, 0.5, 0.5], ["Cu", "1b", 0.5, 0.5, 0], ["Cu", "1d", 0, 0, 0.5], ["In", "2g", 0, 0.5, 0.7557]]}}, "notes_on_the_results": {"notes": ["The formation energy is relative to ω-Ti (lower in r²SCAN than its usual form), fcc Pd (ferromagnetic in r²SCAN, unlike the real metal; the moments lower that metal by about 10 meV per Pd atom), fcc Pt, fcc Cu and tetragonal In.", "No lower state came from starting with parallel or opposed spins."]}, "run_times": {"relaxation_and_ground_state": ["The learned potential PET-MAD, first guess at the structure, which DFT may not use (8 atoms): 11 s on 4 vCPUs (AMD EPYC).", "r²SCAN single point, 9 runs: from 8 s (8 atoms, 256 k-points, light settings) to 39 s (16 atoms, 128 k-points, spin-polarised, light settings) on 4 vCPUs (AMD EPYC), summing to 3.2 min.", "r²SCAN single point, 2 runs (16 atoms, 128 k-points, spin-polarised, light settings): 17 to 21 s each on 16 vCPUs (AMD EPYC).", "r²SCAN relaxation (8 atoms, 294 k-points, 5 steps): 21 s on 4 vCPUs (AMD EPYC).", "r²SCAN single point with band energies (8 atoms, 384 k-points, bands at 186 k-points): 38 s on 4 vCPUs (AMD EPYC).", "r²SCAN single point with density of states (8 atoms, 245 k-points, 1,960-point k-mesh for the density of states): 23 s on 4 vCPUs (AMD EPYC).", "r²SCAN+SOC single point with density of states (8 atoms, 245 k-points, 1,960-point k-mesh for the density of states): 31 s on 16 vCPUs (AMD EPYC).", "Together these used 37 vCPU-minutes."]}}